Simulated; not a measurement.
{"material": "amorphous SiO₂/largely crystalline HfO₂ with an oxide layer of 75% Dy and 25% Ta", "family": "dipole layers between amorphous silica and largely crystalline hafnia", "design": {"dopant": "Dy", "codopant": "Ta", "share": 25}, "added_cations_1e14_per_cm2": {"Dy": 5.44, "Ta": 1.81}, "method": "Learned potentials made this structure. NEP89 quenched the two films, and PET-MAD relaxed them, and then, with every mass set to 25 u, melted the middle of the stack at 5000 K, held it at 3200 K for 4.5 ps, cooled it to 1400 K in 9 ps and then to 100 K, and relaxed it. r²SCAN in our DFT code at 500 eV (PAW, Γ point, dipole correction) then relaxed it for up to 12 steps, towards 0.12 eV/Å. Atoms tagged 0 stayed where the potentials put them, and those tagged 2 moved as one body. The undoped stacks' and crystalline oxides' values were calculated beforehand in our DFT code, with the same PAW files. A threshold shift is the vacuum step of a blank, which is the same stack with a layer of HfO₂, less this stack's. The learned potential is poor for open 4f shells, so it melted Y in place of Dy, and only the DFT relaxation tells the two apart. There Dy is trivalent, with its 4f electrons held in the core, so their levels are left out of the gap.", "check_against_measurements": "This method missed its check: for six elements, differences between mean shifts were 0.32 V off, where 0.25 was allowed and predicting no change gives 0.44. That supports a large change's direction, and not its size. The other quantities are unchecked. Measured with Dy alone, in other stacks: about −0.25 V from a 1 nm cap, of which an unknown share reached the interface (Van Elshocht et al., Journal of Vacuum Science and Technology B 27, 209, 2009).", "limits": "There is no silicon channel, gate metal or fixed charge, and the layer was put at the interface by hand. The potentials have no explicit long-range electrostatics. PET-MAD's energies favour large dipoles more than r²SCAN's do, so it probably exaggerates differences between layers. The slab's free faces can set its gap. The melt's height is fixed by an assumed volume for each oxide, which the added thickness mostly repeats.", "note": "This is one small glass. Its step scatters from glass to glass by 0.6 to 1.2 V, depending on the layer, so only the mean of many is a prediction. A state's shares are as our DFT code divides it among the atoms, and another division would give other shares.", "caution": "Some of these results are doubtful; see the notes after them.", "zero_of_the_shifts": "The blank only adds HfO₂ to HfO₂, which should shift nothing, yet its vacuum step lies 0.26 ± 0.05 V from that of the stack with no layer, for an unknown cause. So the zero of these shifts is unsure by about that much, and those from the blank were mostly more negative than the measured ones.", "threshold_shift_of_all_cells_V": {"mean": -0.302, "standard_error": 0.072, "cells": 127, "mean_from_the_stack_with_no_layer": -0.039}, "r2SCAN": {"vacuum_step_hafnia_less_silica_eV": -1.612, "slab_gap_eV": 4.25, "highest_filled_state_shares": {"O": 0.94, "Si": 0.01, "Hf": 0.03, "Dy": 0.01, "Ta": 0.0}, "lowest_empty_state_shares": {"O": 0.4, "Si": 0.0, "Hf": 0.56, "Dy": 0.02, "Ta": 0.01}, "threshold_shift_V": -0.316, "largest_force_left_eV_per_angstrom": 0.09, "dopants": {"Dy": {"effective_coordination_number": 5.44, "oxygen_bond_angstrom": 2.27, "share_of_its_oxygens_on_Si": 0.3, "share_of_its_oxygens_on_Hf": 0.74}, "Ta": {"effective_coordination_number": 4.5, "oxygen_bond_angstrom": 1.904, "share_of_its_oxygens_on_Si": 0.22, "share_of_its_oxygens_on_Hf": 0.56}}, "Si_O_Si_bridges": 43, "oxygens_on_one_Si": 10, "O_O_bonds": 0}, "structure_from_the_learned_potentials": {"cell_angstrom": [10.5, 10.5, 29.0], "elements": "O O O O Si O O Si Si Si O O Si O O O O Si Si O O O O O Si Si O Si O O O O O Si Si Si O Si Si Si Si O O O O O O Si O O O O O O O O O O Si Si Si O O Si O O Si O O O Si O O O O O Hf O O Hf O O O O Hf O O O O O O O Hf O Hf O Hf O O Hf O O Hf Hf Hf Hf O Hf Hf O O Hf O O Hf O O O O O O Hf Hf O Hf O O O O O Hf Hf Hf O O Hf O Hf O O Hf O O O O O O Dy Dy O O Dy O Dy Ta Dy O O O O O Ta Dy O O O", "tags": "1011010000011000100100010110010101111111100011011001010111101110100100012111122221221221111122111222111211122112121221212111211212122222122112221111111111111111111111", "positions_angstrom": [[2.414, 6.741, 10.222], [8.428, 9.501, 7.321], [1.306, 2.542, 9.443], [0.179, 1.242, 14.081], [6.46, 1.243, 5.845], [7.175, 5.585, 13.432], [7.334, 5.438, 5.562], [0.918, 10.482, 6.359], [5.293, 10.36, 8.089], [8.407, 6.592, 6.02], [3.147, 2.494, 5.928], [9.56, 4.703, 12.888], [5.826, 8.976, 10.54], [2.041, 4.934, 5.898], [6.105, 4.55, 7.811], [6.341, 0.931, 7.437], [5.255, 10.288, 9.717], [0.314, 2.493, 8.171], [7.405, 8.448, 8.017], [1.725, 9.834, 10.061], [0.814, 1.424, 7.081], [8.409, 8.034, 5.19], [5.873, 8.886, 7.628], [4.632, 5.291, 9.904], [0.693, 5.272, 6.766], [4.33, 9.331, 13.263], [5.844, 1.726, 12.241], [3.574, 0.929, 5.973], [9.287, 2.164, 8.565], [5.417, 2.878, 9.763], [3.861, 0.274, 7.449], [3.38, 9.828, 12.076], [2.281, 0.068, 5.461], [0.466, 9.422, 9.131], [10.16, 10.209, 13.632], [0.464, 5.075, 12.072], [4.018, 6.15, 12.266], [0.96, 6.594, 9.554], [9.047, 1.287, 9.912], [7.926, 4.265, 12.907], [1.923, 10.236, 11.609], [7.872, 6.982, 7.512], [10.147, 10.115, 5.41], [5.003, 0.852, 5.175], [5.764, 9.178, 12.248], [0.058, 7.926, 9.531], [0.218, 3.897, 7.43], [6.456, 2.424, 10.957], [1.942, 1.335, 11.721], [9.927, 5.966, 5.995], [1.153, 6.205, 7.993], [4.769, 7.8, 10.317], [7.592, 0.254, 5.184], [0.766, 9.632, 12.584], [3.555, 4.084, 7.938], [7.506, 1.336, 10.293], [4.862, 10.277, 14.467], [7.377, 3.715, 11.491], [0.983, 2.394, 11.028], [6.264, 4.364, 6.18], [3.944, 6.484, 10.699], [9.715, 10.351, 9.573], [0.12, 5.654, 10.603], [4.898, 4.13, 8.852], [9.919, 1.961, 11.127], [6.743, 2.852, 5.73], [3.355, 4.049, 6.313], [1.3, 3.729, 11.841], [0.94, 9.397, 7.563], [4.732, 4.597, 5.624], [8.635, 9.6, 5.712], [7.228, 8.57, 9.706], [4.508, 9.548, 22.01], [7.451, 8.668, 15.066], [7.835, 2.856, 18.004], [0.194, 2.311, 19.518], [6.834, 2.832, 19.793], [7.277, 0.802, 23.77], [1.98, 9.547, 21.804], [0.737, 2.549, 23.392], [7.277, 7.805, 23.781], [8.662, 7.857, 20.151], [7.277, 4.298, 23.776], [4.834, 4.303, 23.818], [7.005, 6.669, 15.103], [4.834, 7.797, 23.821], [4.513, 2.551, 22.005], [5.686, 7.406, 19.414], [5.856, 9.68, 17.781], [1.54, 3.368, 15.553], [8.511, 4.088, 20.133], [6.071, 1.02, 19.569], [5.982, 2.549, 23.399], [9.756, 9.548, 22.013], [9.801, 3.785, 18.382], [5.85, 4.573, 19.628], [2.253, 2.517, 19.391], [4.835, 0.801, 23.821], [7.228, 6.058, 21.821], [5.981, 9.548, 23.402], [9.063, 6.636, 15.482], [3.362, 9.0, 17.602], [5.211, 7.813, 17.425], [0.732, 6.049, 23.395], [8.937, 8.468, 16.42], [10.164, 0.437, 18.79], [2.415, 0.394, 15.716], [3.394, 7.799, 22.29], [5.977, 6.05, 23.402], [3.932, 5.98, 17.811], [3.22, 4.237, 20.167], [8.641, 7.801, 22.303], [10.114, 1.321, 16.93], [7.227, 9.55, 21.817], [4.25, 5.924, 19.75], [4.511, 6.051, 22.002], [10.09, 4.303, 23.823], [9.605, 5.735, 18.506], [2.03, 7.802, 23.768], [1.749, 0.714, 18.32], [9.757, 6.053, 22.009], [3.364, 6.17, 14.111], [7.134, 9.854, 19.49], [8.591, 0.707, 20.135], [3.397, 4.3, 22.287], [3.334, 0.873, 20.2], [3.931, 4.535, 15.049], [1.984, 2.552, 21.804], [6.405, 1.666, 15.857], [2.031, 4.296, 23.761], [2.588, 9.662, 19.485], [3.399, 0.799, 22.287], [8.645, 4.301, 22.302], [10.09, 0.801, 23.821], [9.76, 2.553, 22.009], [0.736, 9.547, 23.394], [1.361, 4.084, 18.113], [8.648, 0.8, 22.299], [2.03, 0.797, 23.758], [3.052, 7.684, 20.097], [3.025, 4.406, 16.777], [1.981, 6.056, 21.808], [10.088, 7.797, 23.825], [7.233, 2.555, 21.815], [7.216, 7.232, 17.273], [3.336, 8.252, 14.038], [10.344, 9.359, 15.054], [6.814, 0.58, 13.74], [1.867, 8.58, 15.96], [3.624, 2.66, 17.645], [9.41, 3.817, 16.304], [7.559, 6.131, 19.377], [8.699, 10.348, 13.093], [0.25, 7.246, 19.478], [1.0, 1.598, 15.699], [0.116, 5.259, 15.098], [0.63, 9.38, 19.625], [7.867, 3.082, 14.078], [8.582, 9.774, 18.015], [6.673, 4.757, 16.122], [1.304, 5.869, 13.216], [7.551, 3.201, 16.043], [4.552, 0.689, 16.681], [5.047, 7.064, 15.513], [0.272, 8.057, 17.366], [1.992, 6.277, 15.746]]}, "structure_after_r2SCAN": {"cell_angstrom": [10.5, 10.5, 29.0], "elements": "O O O O Si O O Si Si Si O O Si O O O O Si Si O O O O O Si Si O Si O O O O O Si Si Si O Si Si Si Si O O O O O O Si O O O O O O O O O O Si Si Si O O Si O O Si O O O Si O O O O O Hf O O Hf O O O O Hf O O O O O O O Hf O Hf O Hf O O Hf O O Hf Hf Hf Hf O Hf Hf O O Hf O O Hf O O O O O O Hf Hf O Hf O O O O O Hf Hf Hf O O Hf O Hf O O Hf O O O O O O Dy Dy O O Dy O Dy Ta Dy O O O O O Ta Dy O O O", "tags": "1011010000011000100100010110010101111111100011011001010111101110100100012111122221221221111122111222111211122112121221212111211212122222122112221111111111111111111111", "positions_angstrom": [[2.429, 6.755, 10.206], [8.428, 9.501, 7.321], [1.34, 2.54, 9.408], [0.223, 1.277, 13.959], [6.46, 1.243, 5.845], [7.23, 5.593, 13.121], [7.334, 5.438, 5.562], [0.918, 10.482, 6.359], [5.293, 10.36, 8.089], [8.407, 6.592, 6.02], [3.147, 2.494, 5.928], [9.615, 4.698, 12.729], [5.849, 8.969, 10.475], [2.041, 4.934, 5.898], [6.105, 4.55, 7.811], [6.341, 0.931, 7.437], [5.293, 10.313, 9.71], [0.314, 2.493, 8.171], [7.405, 8.448, 8.017], [1.799, 9.888, 9.971], [0.814, 1.424, 7.081], [8.409, 8.034, 5.19], [5.873, 8.886, 7.628], [4.647, 5.282, 9.902], [0.693, 5.272, 6.766], [4.348, 9.314, 13.146], [5.873, 1.717, 12.181], [3.574, 0.929, 5.973], [9.287, 2.164, 8.565], [5.396, 2.842, 9.714], [3.861, 0.274, 7.449], [3.48, 9.861, 11.927], [2.281, 0.068, 5.461], [0.498, 9.443, 9.126], [10.199, 10.296, 13.436], [0.511, 5.085, 11.929], [4.153, 6.299, 12.165], [0.98, 6.618, 9.524], [9.076, 1.288, 9.915], [7.992, 4.254, 12.666], [2.013, 10.279, 11.513], [7.872, 6.982, 7.512], [10.147, 10.115, 5.41], [5.003, 0.852, 5.175], [5.79, 9.099, 12.174], [0.1, 7.956, 9.566], [0.218, 3.897, 7.43], [6.467, 2.38, 10.87], [2.02, 1.369, 11.674], [9.927, 5.966, 5.995], [1.153, 6.205, 7.993], [4.777, 7.836, 10.125], [7.592, 0.254, 5.184], [0.858, 9.66, 12.476], [3.555, 4.084, 7.938], [7.526, 1.277, 10.256], [4.9, 10.224, 14.356], [7.431, 3.682, 11.274], [1.038, 2.41, 10.991], [6.264, 4.364, 6.18], [3.982, 6.54, 10.597], [9.755, 10.36, 9.583], [0.124, 5.607, 10.464], [4.898, 4.13, 8.852], [9.969, 1.992, 11.106], [6.743, 2.852, 5.73], [3.355, 4.049, 6.313], [1.39, 3.76, 11.767], [0.94, 9.397, 7.563], [4.732, 4.597, 5.624], [8.635, 9.6, 5.712], [7.266, 8.57, 9.692], [4.258, 9.696, 21.622], [7.445, 8.706, 14.749], [7.757, 2.941, 17.711], [0.025, 2.429, 19.173], [6.646, 2.918, 19.397], [7.027, 0.95, 23.382], [1.729, 9.695, 21.416], [0.487, 2.697, 23.004], [7.026, 7.952, 23.393], [8.451, 8.024, 19.792], [7.026, 4.445, 23.388], [4.583, 4.451, 23.43], [7.004, 6.683, 14.759], [4.583, 7.945, 23.433], [4.262, 2.699, 21.617], [5.532, 7.564, 19.064], [5.795, 9.724, 17.382], [1.465, 3.398, 15.346], [8.305, 4.238, 19.791], [5.843, 1.132, 19.085], [5.732, 2.697, 23.011], [9.505, 9.696, 21.625], [9.66, 3.961, 18.106], [5.677, 4.686, 19.245], [2.07, 2.687, 19.048], [4.584, 0.949, 23.433], [6.978, 6.205, 21.433], [5.73, 9.696, 23.014], [9.022, 6.669, 15.223], [3.289, 9.136, 17.263], [5.138, 7.877, 17.032], [0.481, 6.197, 23.007], [8.902, 8.49, 16.14], [9.913, 0.61, 18.392], [2.427, 0.416, 15.365], [3.143, 7.947, 21.902], [5.726, 6.198, 23.014], [3.862, 6.11, 17.454], [3.028, 4.406, 19.793], [8.39, 7.949, 21.915], [9.817, 1.385, 16.528], [6.976, 9.698, 21.429], [4.124, 6.066, 19.385], [4.26, 6.199, 21.614], [9.839, 4.451, 23.435], [9.479, 5.91, 18.248], [1.78, 7.95, 23.38], [1.506, 0.913, 17.736], [9.506, 6.2, 21.621], [3.365, 6.216, 13.927], [6.95, 9.938, 19.103], [8.33, 0.878, 19.746], [3.146, 4.448, 21.899], [3.048, 0.983, 19.786], [3.875, 4.539, 14.809], [1.733, 2.7, 21.416], [6.392, 1.69, 15.595], [1.78, 4.444, 23.373], [2.382, 9.778, 19.028], [3.148, 0.947, 21.899], [8.394, 4.449, 21.914], [9.84, 0.948, 23.433], [9.509, 2.701, 21.621], [0.485, 9.695, 23.006], [1.217, 4.229, 17.812], [8.397, 0.948, 21.911], [1.78, 0.945, 23.37], [2.824, 7.837, 19.711], [2.938, 4.479, 16.5], [1.73, 6.204, 21.42], [9.837, 7.945, 23.437], [6.982, 2.703, 21.427], [7.104, 7.253, 16.945], [3.254, 8.309, 13.872], [10.292, 9.398, 14.839], [6.87, 0.488, 13.608], [1.802, 8.653, 15.641], [3.506, 2.75, 17.39], [9.346, 3.956, 16.075], [7.407, 6.25, 19.031], [8.767, 10.403, 12.82], [0.109, 7.406, 19.235], [1.007, 1.611, 15.626], [0.108, 5.307, 14.879], [0.437, 9.586, 19.202], [7.936, 3.08, 13.827], [8.435, 9.814, 17.691], [6.642, 4.777, 15.753], [1.325, 5.955, 13.022], [7.539, 3.226, 15.738], [4.504, 0.764, 16.395], [5.035, 7.073, 15.134], [0.228, 8.096, 17.102], [1.96, 6.32, 15.533]]}, "notes_on_the_results": {"known_limit": "Where our DFT code holds a lanthanide's 4f shell in the core, it uses pslibrary's PAW files with an added f projector. That projector was set by agreement with VASP, so a repeat in VASP isn't wholly independent. "}, "run_times": ["melt and quench of 2 cells with the learned potential PET-MAD, 64 runs (166 atoms): 2,088 to 6,981 s each on 4 vCPUs (AMD EPYC, Intel Xeon).", "r²SCAN relaxation in our DFT code, 127 runs (166 atoms): 126 to 1,321 s each on 16 vCPUs (AMD EPYC, Intel Xeon).", "HSE06 single point in our DFT code, 4 runs (166 atoms): 553 to 970 s each on 16 vCPUs (AMD EPYC, Intel Xeon)."]}